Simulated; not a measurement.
{"formula": "Ni2Ge3O8", "space_group": "C2/m", "property": "relaxed structure and formation energy", "method": {"name": "r²SCAN+U (U = 2.4 eV on Ni)", "program": "dft", "known_error": "On oxides and halides with a U in our tests, it missed measured formation enthalpies by 0.03 eV per atom and volumes by 1% on average. Its competing phases and elements may have used any of our builds. Put on one zero, their energies agreed within 0.13 meV per atom in nine of ten, but about one magnetic run in fifty ended in another state."}, "notes": ["A learned potential took the relaxation's first steps, and DFT finished it. No distortion of lower symmetry was looked for, except any that an order of spins or orbitals brings, so the crystal may be unstable against one.", "The hull is built from a list of measured and predicted phases of these elements, in the same method. Most of those were relaxed by a learned potential and then loosely by DFT, which in a few left the potential's cell as it was.", "The energies of the metals with a U, and of O₂, F₂ and Cl₂, each have a shift that is fitted to measured formation enthalpies.", "A label such as Ge1 counts that element's sites, in the structure's order.", "The formation energy is relative to Ni's fitted energy, diamond Ge and O₂'s fitted energy.", "Our list of phases has no other structure of this formula, so none was compared.", "Its gap is called direct or indirect in the zone of the magnetic cell, which is twice as large as the crystal's primitive cell and folds its bands.", "In our tests on oxides of divalent Mn or Ni, the gap in r²SCAN with a U was mostly too narrow, by up to 1.8 eV.", "r²SCAN+U can choose the wrong magnetic order, or give one to a crystal that really has none."], "structure": {"cell": {"a": 9.603, "b": 5.705, "c": 4.893, "beta": 97.6}, "sites": [["Ni", "4i", 0.2898, 0, 0.9388], ["Ge", "2a", 0, 0, 0], ["Ge", "4h", 0, 0.2592, 0.5], ["O", "4i", 0.1002, 0, 0.3523], ["O", "4i", 0.3939, 0, 0.6176], ["O", "8j", 0.1152, 0.2269, 0.853]], "relaxed_in": "r²SCAN+U (U = 2.4 eV on Ni)", "before_relaxation": {"source": "a calculated one from the Alexandria database", "space_group": "C2/m", "cell": {"a": 9.756, "b": 5.772, "c": 4.966, "beta": 98.35}, "sites": [["Ni", "4i", 0.2899, 0, 0.9327], ["Ge", "2a", 0, 0, 0], ["Ge", "4h", 0, 0.2595, 0.5], ["O", "4i", 0.1001, 0, 0.3547], ["O", "4i", 0.3938, 0, 0.615], ["O", "8j", 0.1161, 0.2269, 0.8562]]}}, "values": {"formation_energy_eV_per_atom": -1.661, "energy_above_hull_meV_per_atom": 78, "band_gap_eV": 3.07, "gap_is_direct": true, "least_direct_gap_eV": 3.07, "density_g_per_cm3": 5.79, "volume_Å3_per_atom": 10.22, "magnetic_order": "antiferromagnetic", "kind_of_order_is_decided_in_this_method": true, "net_moment_μB_per_formula_unit": 0.0, "dimensions_of_bonding": 3, "is_polar": false, "nearest_neighbours_Å": {"Ge–O": 1.85, "Ni–O": 1.97}, "neighbours": {"Ni": "5 O (1 at 1.97, 2 at 2.01 and 2 at 2.12 Å) [NiO₅ square pyramid]", "Ge1": "6 O (2 at 1.86 and 4 at 1.90 Å) [GeO₆ octahedron, angles 85 to 95°]", "Ge2": "6 O (2 at 1.85, 2 at 1.93 and 2 at 1.95 Å) [GeO₆ octahedron, angles 81 to 97°]", "O1": "3 Ge (1 at 1.86 and 2 at 1.95 Å)", "O2": "2 Ge at 1.85 Å and 1 Ni at 1.97 Å", "O3": "2 Ge at 1.90 and 1.93 Å and 2 Ni at 2.01 and 2.12 Å"}, "shortest_distances_of_other_pairs_Å": {"Ge–Ge": 2.75, "Ni–Ge": 2.84, "Ni–Ni": 3.03}, "lowest_mixture_of_other_formulas": [{"formula": "Ni2GeO4", "space_group": "Fd-3m", "share_of_atoms": 0.538, "formation_energy_eV_per_atom": -1.587, "structure_is_from": "the Materials Project"}, {"formula": "GeO2", "space_group": "P4_2/mnm", "share_of_atoms": 0.462, "formation_energy_eV_per_atom": -1.917, "structure_is_from": "the Materials Project"}], "energy_above_that_mixture_meV_per_atom": 78}, "notes_on_the_results": {"notes": ["Through its 5 O, Ni shares edges with 2 Ni and 1 Ge, and corners with 8 Ge. Through its 6 O, Ge1 shares edges with 2 Ni and 4 Ge, and corners with 4 Ni. Through its 6 O, Ge2 shares edges with 4 Ge, and corners with 6 Ni.", "The relaxed crystal is itself among the listed phases, one from Alexandria.", "Occupations of the d shells' natural orbitals, out of 1 for each spin, with U = 2.4 eV on Ni: Ni, majority 1.00 × 4, 0.99 and minority 1.00 × 3, 0.14, 0.11."]}, "run_times": {"relaxation_and_ground_state": ["The learned potential PET-OMat, first guess at the structure, which DFT may not use (13 atoms): 15 s on 4 vCPUs (Intel Xeon).", "r²SCAN+U single point, 12 runs: from 7 s (13 atoms, 64 k-points, light settings) to 27 s (13 atoms, 294 k-points) on 4 vCPUs, summing to 2.6 min.", "r²SCAN+U single point, 6 runs (spin-polarised): from 6 s (26 atoms, 32 k-points, light settings) to 21 s (26 atoms, 144 k-points) on 16 vCPUs (AMD EPYC), summing to 63 s.", "r²SCAN+U relaxation, 3 runs (13 atoms, 64 k-points): from 10 s (2 steps) to 33 s (spin-polarised, 6 steps) on 4 vCPUs, summing to 60 s.", "r²SCAN+U single point with band energies, 2 runs (26 atoms, 144 k-points, spin-polarised): 4 s (bands at 6 k-points) and 4 s (bands at 102 k-points) on one H100 GPU.", "Together these used 32 vCPU-minutes and 8 s of an H100."]}}